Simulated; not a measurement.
{"formula": "Ca3Pd3Ag", "space_group": "Cmcm", "property": "plasma frequency and Fermi velocity", "method": {"name": "r²SCAN", "program": "The DFT code and BoltzTraP2 26.3.1", "known_error": "In our tests on 28 metals, its plasma frequencies missed the measured ones by 13% in the median and were mostly too high, most of all in the magnets Fe and FeSn, at 1.7 and 2.6 times the measured."}, "notes": ["BoltzTraP2 interpolated the bands from 836 irreducible k-points. The sums over the Fermi surface are at 300 K, without spin–orbit coupling. The plasma frequency is Drude's, unscreened. All electrons are taken to have one mean free path λ, which isn't calculated. Correlations that make electrons heavier are left out."], "values": {"plasma_frequency_eV": 3.63, "rms_fermi_velocity_1e5_m_per_s": 5.6, "resistivity_times_mean_free_path_1e-16_ohm_m2": 21.8, "lowest_plasma_frequency_eV": 3.47, "highest_plasma_frequency_eV": 3.83, "resistivity_times_mean_free_path_along_best_axis_1e-16_ohm_m2": 19.1, "resistivity_times_mean_free_path_along_worst_axis_1e-16_ohm_m2": 24.0}, "structure": {"cell": {"a": 4.316, "b": 10.376, "c": 14.03}, "sites": [["Ca", "4c", 0, 0.0232, 0.25], ["Ca", "8f", 0, 0.302, 0.1016], ["Pd", "4c", 0, 0.7377, 0.25], ["Pd", "8f", 0, 0.4082, 0.594], ["Ag", "4a", 0, 0, 0]], "relaxed_in": "r²SCAN", "starting_structure": "a calculated one from the Alexandria database"}, "ground_state": {"method": "r²SCAN", "program": "dft", "energy_above_hull_meV_per_atom": 17, "magnetic_order": "none"}, "notes_on_the_results": {"notes": ["The plasma frequency is 3.83 eV along c, 3.59 along b and 3.47 along a, with a root mean square of 3.63. On their own k-mesh, these sums have 0.36 states per eV and atom at the Fermi level.", "The resistivity times λ is 19.1 × 10⁻¹⁶ Ω m² along c, 22.9 along b and 24.0 along a, with a harmonic mean of 21.8."]}, "run_times": {"this_property": ["r²SCAN single point with band energies, 8 runs (14 atoms, 160 k-points): from 17 s (bands at 60 k-points) to 61 s (bands at 320 k-points) on 16 vCPUs, summing to 4.3 min.", "BoltzTraP2, band interpolation and Boltzmann transport, 4 runs (14 atoms): from 3 s (6 bands, 60 irreducible k-points) to 7 s (8 bands, 836 irreducible k-points) on 4 vCPUs (AMD EPYC), summing to 18 s.", "Together these used 71 vCPU-minutes."]}}